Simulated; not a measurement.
{"formula": "CaSiTeO6", "space_group": "P312", "property": "second-order optical susceptibility", "method": {"name": "r²SCAN perturbation theory to third order, for the electrons at low frequency with the ions held", "program": "The DFT code, with our own scripts for the figures over directions", "known_error": "In our tests on 17 crystals with gaps over 1.5 eV in r²SCAN, a main entry was typically 15% from the one measured with infrared light and at worst 3 times it, in NaNO₂, and small entries were far rougher."}, "notes": ["The response has local fields but no excitons, and keeps r²SCAN's own gap, which is about 4.3 eV on its k-mesh, though a mesh can miss the band edges.", "d is half of χ⁽²⁾, in Voigt's notation with x along a and z along c. Symmetry, and Kleinman's at low frequency, gives the entries that aren't listed, and all change sign in the inverted crystal.", "A powder's d is Kurtz and Perry's root mean square over orientations, which ignores phase matching. The largest d is a size, without its sign.", "Miller's ratio is the powder's d over the cube of the mean linear susceptibility.", "A direction in square brackets is a lattice vector's.", "The values leave out spin–orbit coupling.", "The remaining notes are on the crystal's structure and ground state.", "The gap in r²SCAN is typically 20 to 30% too narrow, by our tests."], "structure": {"cell": {"a": 4.921, "c": 5.077}, "sites": [["Ca", "1a", 0, 0, 0], ["Si", "1d", "1/3", "2/3", 0.5], ["Te", "1f", "2/3", "1/3", 0.5], ["O", "6l", 0.019, 0.3848, 0.7034]], "relaxed_in": "r²SCAN", "starting_structure": "a calculated one, made by putting other elements into a structure from the Materials Project or the Crystallography Open Database and relaxing it with the learned potential PET-OMat"}, "values": {"powder_d_pm_per_V": 2.15, "largest_d_with_pump_and_harmonic_polarised_alike_pm_per_V": 3.12, "light_polarised_for_that_d": "along [1 −1 0]", "d_pm_per_V": {"d22": -3.12}, "refractive_indices_for_light_polarised": {"across c": 1.845, "along c": 1.69}, "miller_ratio_pm_per_V": 0.196}, "ground_state": {"method": "r²SCAN", "program": "dft", "energy_above_hull_meV_per_atom": 10, "magnetic_order": "none"}, "run_times": {"this_property": ["r²SCAN DFPT Raman tensors and χ⁽²⁾ with their ground state (9 atoms, 48 k-points, 4×4×4 k-mesh for the density and further k-points of its own for the field's response): 29 s on 16 vCPUs (AMD EPYC)."]}}